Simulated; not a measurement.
{"formula": "Ag2NiFeF7", "space_group": "Imma", "property": "effective masses", "method": {"name": "r²SCAN+U without spin–orbit coupling or phonons, as the bare bands' conductivity masses, averaged over each edge's carriers at 300 K", "program": "The DFT code and BoltzTraP2 26.3.1"}, "notes": ["A carrier's mass is the harmonic mean over directions.", "The distance to the next band is the least at one k-point, among the states within 0.1 eV of the edge.", "A density-of-states mass is that of one band with both spins which would hold as many carriers.", "The moments are held in their order, which a real crystal may have lost at 300 K. Another order, even of nearly the same energy, can halve or double a heavy mass.", "Values are capped at 50 mₑ. A heavier mass is only rough, and the interpolation's noise can make it far too light.", "These masses can depend strongly on the U, and with the same U two codes differed by a quarter in one of our tests. Real carriers in such a crystal may hop as small polarons, which are left out.", "Coordinates of k are in the reciprocal axes of the conventional cell.", "The remaining notes are on the crystal's structure and ground state.", "In our tests on five chlorides and bromides, the gap in r²SCAN with a U was up to 1.5 eV too narrow. We have tested no fluoride, whose gap may be several eV too narrow.", "r²SCAN+U can choose the wrong magnetic order, or give one to a crystal that really has none."], "caution": "Some of these results are doubtful; see the notes after them.", "structure": {"cell": {"a": 7.43, "b": 10.344, "c": 7.557}, "sites": [["Ag", "4a", 0, 0, 0], ["Ag", "4c", 0.25, 0.25, 0.25], ["Ni", "4b", 0, 0, 0.5], ["Fe", "4d", 0.25, 0.25, 0.75], ["F", "4e", 0, 0.25, 0.8381], ["F", "8h", 0, 0.0964, 0.272], ["F", "16j", 0.1968, 0.1198, 0.5771]], "relaxed_in": "r²SCAN+U (U = 2.4 eV on Ni and 2.5 eV on Fe)", "starting_structure": "a calculated one from the Materials Project"}, "values": {"electron_mass_mₑ": 9.6, "electron_masses_by_direction_mₑ": {"along a": 3.9, "along b": 28, "along c": "over 50"}, "electron_density_of_states_mass_mₑ": 8.9, "effective_density_of_conduction_states_at_300_K_per_cm3": 6.7e+20, "conduction_bottom_at": "zone-boundary point k = (0, 1, 0)", "distance_to_the_next_conduction_band_of_its_spin_eV": 0.02, "distance_to_the_conduction_bottom_of_the_other_spin_eV": 0.91, "hole_mass_mₑ": 8.7, "hole_masses_by_direction_mₑ": {"along a": 7.7, "along b": 8.6, "along c": 10}, "hole_density_of_states_mass_mₑ": 6.8, "effective_density_of_valence_states_at_300_K_per_cm3": 4.4e+20, "valence_top_at": "Γ", "distance_to_the_next_valence_band_of_its_spin_eV": 0.0, "distance_to_the_valence_top_of_the_other_spin_eV": 0.04}, "ground_state": {"method": "r²SCAN+U", "program": "dft", "energy_above_hull_meV_per_atom": 9, "magnetic_order": "ferrimagnetic"}, "notes_on_the_results": {"notes": ["Electrons, whose edge lies at the zone-boundary point k = (0, 1, 0): 3.89 mₑ along a, 28.0 along b and 51 along c, with a harmonic mean of 9.59. Their density-of-states mass, that of one band with both spins which would hold as many carriers as all their valleys do, is 8.91 mₑ. At the edge's own wavevector, the next band of its spin lies 0.03 eV higher. Among the states within 0.1 eV of the edge, that vertical distance falls to about 0.02 eV. The other spin's edge lies about 0.91 eV higher.", "The gap of these bands, 1.22 eV, is well under HSE06's, 2.53, but HSE06 can overstate the gaps of such compounds, so either may be the nearer.", "The remaining notes are on the crystal's structure and ground state.", "A non-collinear magnetic order, of which none was calculated, is likely to be lower."], "on_the_method": {"known_error": "We have no test on magnets or on bands as narrow as its electrons' and holes', whose masses depend strongly on the functional and the U, and whose real carriers often hop as small polarons."}}, "run_times": {"this_property": ["r²SCAN+U single point with band energies, 5 runs (22 atoms, 5×5×5 k-mesh, spin-polarised): from 33 s (bands at 38 k-points) to 2.5 min (bands at 320 k-points) on 16 vCPUs (Intel Xeon), summing to 7.3 min.", "BoltzTraP2, band interpolation and Boltzmann transport (22 atoms, 14 bands, 424 irreducible k-points): 7 s on 4 vCPUs (AMD EPYC).", "Together these used 2.0 vCPU-hours."]}}